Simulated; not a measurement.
{"material": "Bi(0001) on Al-ended V₂AlC(0001) (211 MAX structure)", "family": "metal films on conducting carbides and nitrides", "design": {"metal": "Bi(0001)", "substrate": "V2AlC(0001):Al"}, "interface": "Bi(0001) on Al-ended V₂AlC(0001) (211 MAX structure)", "metal_structure": "α-arsenic", "model": "A clean film on a clean face, at 0 K. It is strained to a common cell with at least six of its atoms to a layer, and never to a smaller one or a multiple of that, even where the two lattices match, so it usually meets the face at many different sites. The work of adhesion is the work to part them, or twice the metal's surface energy if that is less. The contact angle follows from it by the Young–Dupré equation.", "method": "r²SCAN+rVV10 with PAW at 450 eV, in the DFT code. The learned potential PET-MAD searched for the face's reconstruction and the film's placing, and DFT relaxed the lowest that it found, with the ceramic's lower half held and the film's outer layers rigid. There is no dipole correction. The metal's surface energy is for the film's own strain, by r²SCAN+rVV10, with its own PAW datasets and a smooth cutoff centred on 330 eV. The crystal was strained in the plane as the film is, and its planes' spacing was relaxed. A slab of eight such planes, with one cell in the plane and so no room to reconstruct, was relaxed, and counted from that crystal. With no strain that method gives 0.31 J/m², against 0.31 at 450 eV in the DFT code. Each material's crystal, the ceramic's surface energy and an insulator's band edges were calculated once beforehand, and aren't among this design's timed runs. The crystals and edges are from the DFT code, and a surface energy whose method isn't given above is from the DFT code.", "check_against_measurements": {"summary": "The work of adhesion was compared with published wetting, mostly read at second hand (Samsonov 1980, Xiao 1996, Nicholas 1998, Frage 2002, and others). Nearly all is of liquid drops, whose works were divided by 0.78, the median ratio of the liquids' measured tensions to the calculated surface energies. Only six pairs on these crystals were scored, too few for a verdict. Changes between Ag, Cu, Co and Ni on TiN were 0.89 J/m² off, against 1.68 for predicting none. The one change of substrate was 2.7 J/m² off, against a single doubtful angle for Co on ZrN, so the least change is supported only for a change of metal. On TiN and TiC, Ag, Cu, Co and Sn came out 0.5 to 1.2 J/m² too high. Pairs that reacted in the laboratory or were disputed were left out, though some are allowed here, such as Co on TiC. The angle was not scored, and the height is unchecked. Those six are all on the rock salt structure. Two that were found later, Cu on Mo₂C and Ag on Ti₂SnC, were missed by 0.1 and 0.2 J/m². The second was calculated to wet fully, so its value is just twice silver's surface energy. The other structures are unchecked, as are films of Sb, Bi and compounds.", "properties": {"work of adhesion": {"bar": "missed, with an error in a change of 1.30 J/m² where at most 0.45 was allowed, on 4 independent changes where 8 were needed", "least_change_taken_as_resolved": "1.5 J/m²"}}}, "warnings": ["This face's ending names its highest atoms, or an ionic crystal's highest cation, which needn't make up its whole outer plane.", "There is no spin–orbit coupling, which weakens the bonds of metallic bismuth, and lowers the conduction edge of a compound of lead or bismuth."], "caution": "Some of these results are doubtful; see the notes after them.", "work_of_adhesion_J_per_m2": 0.51, "work_to_part_J_per_m2": 0.79, "work_to_part_before_sides_relax_J_per_m2": 0.9, "work_to_part_by_PET_MAD_J_per_m2": 0.39, "given_back_as_sides_relax_J_per_m2": {"film": 0.1, "ceramic": 0.01}, "contact_angle_degrees": 0, "metal_surface_energy_J_per_m2": 0.25, "ceramic_surface_energy_mean_of_both_faces_J_per_m2": 2.72, "first_layer_above_highest_ceramic_atom_angstrom": 2.62, "first_layer_to_nearest_ceramic_atom": {"Bi–Al": {"least_angstrom": 2.89, "mean_angstrom": 2.92, "film_atoms": 7, "film_atoms_near_the_least": 7, "near_means_within_angstrom": 0.35}, "Bi–V": {"least_angstrom": 4.64, "mean_angstrom": 4.89, "film_atoms": 7, "film_atoms_near_the_least": 4, "near_means_within_angstrom": 0.35}, "Bi–C": {"least_angstrom": 5.82, "mean_angstrom": 6.01, "film_atoms": 7, "film_atoms_near_the_least": 5, "near_means_within_angstrom": 0.35}}, "in_the_top_angstrom_of_a_cell_of_the_bare_face": "1 Al", "area_angstrom2": 114.9, "film_principal_strains": [-0.0368, -0.0368], "angle_as_laid_between_film_shortest_in_plane_bond_and_face_shortest_repeat_degrees": 19.1, "k_mesh": [3, 3, 1], "crystals": ["V₂AlC is indexed in P63/mmc, with a = 2.880 Å, c = 13.098 Å, as DFT relaxed it. It started from the Materials Project's entry mp-1025497, which PET-MAD relaxed first.", "Bi is indexed in R-3m, with a = 4.521 Å, c = 12.034 Å, as DFT relaxed it. It started from the Crystallography Open Database's entry 9009658, which PET-MAD relaxed first."], "structure_relaxed_by_PET_MAD": {"cell_angstrom": [[11.52, 0.0, 0.0], [5.76, 9.977, 0.0], [0.0, 0.0, 34.593]], "elements": ["Al", "Al", "Al", "Al", "Al", "Al", "Al", "Al", "Al", "Al", "Al", "Al", "Al", "Al", "Al", "Al", "V", "V", "V", "V", "V", "V", "V", "V", "V", "V", "V", "V", "V", "V", "V", "V", "C", "C", "C", "C", "C", "C", "C", "C", "C", "C", "C", "C", "C", "C", "C", "C", "V", "V", "V", "V", "V", "V", "V", "V", "V", "V", "V", "V", "V", "V", "V", "V", "Al", "Al", "Al", "Al", "Al", "Al", "Al", "Al", "Al", "Al", "Al", "Al", "Al", "Al", "Al", "Al", "V", "V", "V", "V", "V", "V", "V", "V", "V", "V", "V", "V", "V", "V", "V", "V", "C", "C", "C", "C", "C", "C", "C", "C", "C", "C", "C", "C", "C", "C", "C", "C", "V", "V", "V", "V", "V", "V", "V", "V", "V", "V", "V", "V", "V", "V", "V", "V", "Bi", "Bi", "Bi", "Bi", "Bi", "Bi", "Bi", "Bi", "Bi", "Bi", "Bi", "Bi", "Bi", "Bi", "Bi", "Bi", "Bi", "Bi", "Bi", "Bi", "Bi", "Bi", "Bi", "Bi", "Bi", "Bi", "Bi", "Bi", "Bi", "Bi", "Bi", "Bi", "Bi", "Bi", "Bi", "Bi", "Bi", "Bi", "Bi", "Bi", "Bi", "Bi"], "positions_angstrom": [[5.729, 8.308, 16.417], [1.388, 0.786, 16.41], [2.888, 3.359, 16.413], [4.385, 5.799, 16.41], [8.656, 8.339, 16.416], [4.313, 0.836, 16.436], [5.758, 3.307, 16.452], [7.218, 5.782, 16.413], [11.533, 8.321, 16.466], [7.199, 0.828, 16.406], [8.652, 3.327, 16.434], [10.069, 5.875, 16.418], [14.399, 8.297, 16.433], [10.063, 0.835, 16.461], [11.544, 3.293, 16.409], [12.931, 5.812, 16.415], [7.195, 9.136, 14.291], [2.877, 1.662, 14.287], [4.326, 4.152, 14.294], [5.77, 6.647, 14.29], [10.088, 9.148, 14.296], [5.76, 1.66, 14.29], [7.202, 4.145, 14.292], [8.639, 6.656, 14.291], [12.962, 9.142, 14.29], [8.641, 1.662, 14.292], [10.084, 4.158, 14.288], [11.521, 6.654, 14.297], [15.833, 9.146, 14.293], [11.515, 1.657, 14.294], [12.961, 4.155, 14.294], [14.402, 6.645, 14.289], [11.516, -0.004, 13.157], [12.956, 2.492, 13.16], [14.401, 4.984, 13.16], [15.84, 7.479, 13.16], [2.878, -0.002, 13.162], [4.318, 2.492, 13.156], [5.762, 4.984, 13.156], [7.2, 7.48, 13.154], [5.76, -0.002, 13.155], [7.199, 2.49, 13.154], [8.64, 4.987, 13.16], [10.08, 7.484, 13.158], [8.638, -0.001, 13.155], [10.079, 2.493, 13.156], [11.52, 4.989, 13.161], [12.96, 7.479, 13.157], [5.757, 8.309, 12.028], [1.438, 0.827, 12.029], [2.878, 3.323, 12.029], [4.32, 5.815, 12.028], [8.64, 8.313, 12.028], [4.317, 0.827, 12.028], [5.758, 3.321, 12.026], [7.202, 5.814, 12.027], [11.52, 8.309, 12.027], [7.199, 0.827, 12.027], [8.64, 3.323, 12.028], [10.08, 5.818, 12.029], [14.4, 8.308, 12.028], [10.079, 0.829, 12.026], [11.52, 3.322, 12.029], [12.958, 5.815, 12.03], [7.2, 9.145, 9.853], [2.88, 1.663, 9.853], [4.32, 4.157, 9.853], [5.76, 6.651, 9.853], [10.08, 9.145, 9.853], [5.76, 1.663, 9.853], [7.2, 4.157, 9.853], [8.64, 6.651, 9.853], [12.96, 9.145, 9.853], [8.64, 1.663, 9.853], [10.08, 4.157, 9.853], [11.52, 6.651, 9.853], [15.84, 9.145, 9.853], [11.52, 1.663, 9.853], [12.96, 4.157, 9.853], [14.4, 6.651, 9.853], [5.758, 8.315, 7.694], [1.438, 0.833, 7.694], [2.878, 3.327, 7.694], [4.318, 5.821, 7.694], [8.638, 8.315, 7.694], [4.318, 0.833, 7.694], [5.758, 3.327, 7.694], [7.198, 5.821, 7.694], [11.518, 8.315, 7.694], [7.198, 0.833, 7.694], [8.638, 3.327, 7.694], [10.078, 5.821, 7.694], [14.398, 8.315, 7.694], [10.078, 0.833, 7.694], [11.518, 3.327, 7.694], [12.958, 5.821, 7.694], [11.518, 0.002, 6.545], [12.958, 2.496, 6.545], [14.398, 4.99, 6.545], [15.838, 7.484, 6.545], [2.878, 0.002, 6.545], [4.318, 2.496, 6.545], [5.758, 4.99, 6.545], [7.198, 7.484, 6.545], [5.758, 0.002, 6.545], [7.198, 2.496, 6.545], [8.638, 4.99, 6.545], [10.078, 7.484, 6.545], [8.638, 0.002, 6.545], [10.078, 2.496, 6.545], [11.518, 4.99, 6.545], [12.958, 7.484, 6.545], [7.198, 9.148, 5.5], [2.878, 1.665, 5.5], [4.318, 4.159, 5.5], [5.758, 6.653, 5.5], [10.078, 9.148, 5.5], [5.758, 1.665, 5.5], [7.198, 4.159, 5.5], [8.638, 6.653, 5.5], [12.958, 9.148, 5.5], [8.638, 1.665, 5.5], [10.078, 4.159, 5.5], [11.518, 6.653, 5.5], [15.838, 9.148, 5.5], [11.518, 1.665, 5.5], [12.958, 4.159, 5.5], [14.398, 6.653, 5.5], [10.464, 4.449, 18.933], [14.54, 6.117, 18.947], [15.552, 10.322, 19.312], [18.754, 7.438, 18.936], [19.759, 11.732, 18.913], [22.861, 8.779, 19.328], [17.886, 3.215, 19.297], [17.326, 12.185, 20.911], [15.389, 3.79, 20.908], [16.306, 7.823, 20.859], [19.635, 5.125, 20.876], [20.32, 9.352, 20.876], [12.075, 6.312, 20.916], [24.526, 10.762, 20.939], [8.892, 2.693, 23.469], [13.006, 4.118, 23.469], [13.829, 8.394, 23.469], [17.121, 5.544, 23.469], [17.944, 9.819, 23.469], [21.235, 6.969, 23.469], [22.058, 11.244, 23.469], [10.538, 4.593, 25.082], [14.652, 6.019, 25.082], [15.475, 10.294, 25.082], [18.766, 7.444, 25.082], [19.589, 11.72, 25.082], [22.881, 8.869, 25.082], [17.944, 3.168, 25.082], [17.121, 12.194, 27.48], [15.475, 3.643, 27.48], [16.298, 7.919, 27.48], [19.589, 5.068, 27.48], [20.412, 9.344, 27.48], [12.184, 6.494, 27.48], [24.526, 10.769, 27.48], [8.892, 2.693, 29.093], [13.006, 4.118, 29.093], [13.829, 8.394, 29.093], [17.121, 5.544, 29.093], [17.944, 9.819, 29.093], [21.235, 6.969, 29.093], [22.058, 11.244, 29.093]]}, "structure_relaxed_by_DFT": {"cell_angstrom": [[11.52, 0.0, 0.0], [5.76, 9.977, 0.0], [0.0, 0.0, 34.593]], "elements": ["Al", "Al", "Al", "Al", "Al", "Al", "Al", "Al", "Al", "Al", "Al", "Al", "Al", "Al", "Al", "Al", "V", "V", "V", "V", "V", "V", "V", "V", "V", "V", "V", "V", "V", "V", "V", "V", "C", "C", "C", "C", "C", "C", "C", "C", "C", "C", "C", "C", "C", "C", "C", "C", "V", "V", "V", "V", "V", "V", "V", "V", "V", "V", "V", "V", "V", "V", "V", "V", "Al", "Al", "Al", "Al", "Al", "Al", "Al", "Al", "Al", "Al", "Al", "Al", "Al", "Al", "Al", "Al", "V", "V", "V", "V", "V", "V", "V", "V", "V", "V", "V", "V", "V", "V", "V", "V", "C", "C", "C", "C", "C", "C", "C", "C", "C", "C", "C", "C", "C", "C", "C", "C", "V", "V", "V", "V", "V", "V", "V", "V", "V", "V", "V", "V", "V", "V", "V", "V", "Bi", "Bi", "Bi", "Bi", "Bi", "Bi", "Bi", "Bi", "Bi", "Bi", "Bi", "Bi", "Bi", "Bi", "Bi", "Bi", "Bi", "Bi", "Bi", "Bi", "Bi", "Bi", "Bi", "Bi", "Bi", "Bi", "Bi", "Bi", "Bi", "Bi", "Bi", "Bi", "Bi", "Bi", "Bi", "Bi", "Bi", "Bi", "Bi", "Bi", "Bi", "Bi"], "positions_angstrom": [[5.731, 8.307, 16.378], [1.406, 0.789, 16.371], [2.887, 3.363, 16.384], [4.373, 5.822, 16.371], [8.648, 8.343, 16.377], [4.299, 0.84, 16.42], [5.746, 3.312, 16.379], [7.217, 5.791, 16.378], [11.534, 8.316, 16.386], [7.199, 0.831, 16.37], [8.654, 3.338, 16.42], [10.056, 5.861, 16.38], [14.403, 8.293, 16.416], [10.067, 0.844, 16.382], [11.545, 3.296, 16.379], [12.926, 5.816, 16.387], [7.194, 9.138, 14.258], [2.877, 1.664, 14.268], [4.325, 4.157, 14.261], [5.768, 6.651, 14.257], [10.085, 9.148, 14.263], [5.757, 1.661, 14.262], [7.198, 4.149, 14.262], [8.635, 6.658, 14.26], [12.961, 9.144, 14.26], [8.638, 1.665, 14.261], [10.079, 4.158, 14.268], [11.516, 6.658, 14.264], [15.833, 9.148, 14.261], [11.513, 1.657, 14.261], [12.959, 4.158, 14.265], [14.399, 6.65, 14.268], [11.516, -0.002, 13.13], [12.956, 2.494, 13.138], [14.4, 4.987, 13.137], [15.838, 7.482, 13.137], [2.879, 0.0, 13.138], [4.316, 2.494, 13.135], [5.761, 4.987, 13.13], [7.199, 7.482, 13.124], [5.76, 0.001, 13.131], [7.198, 2.491, 13.131], [8.639, 4.988, 13.138], [10.078, 7.485, 13.132], [8.637, 0.001, 13.13], [10.079, 2.496, 13.134], [11.519, 4.991, 13.138], [12.96, 7.48, 13.134], [5.757, 8.313, 12.003], [1.439, 0.831, 12.007], [2.877, 3.325, 12.008], [4.318, 5.819, 12.006], [8.64, 8.316, 12.005], [4.317, 0.832, 12.006], [5.758, 3.323, 12.005], [7.201, 5.817, 12.004], [11.52, 8.314, 12.005], [7.198, 0.831, 12.005], [8.64, 3.326, 12.006], [10.078, 5.819, 12.007], [14.399, 8.312, 12.005], [10.076, 0.832, 12.004], [11.519, 3.327, 12.008], [12.959, 5.818, 12.008], [7.2, 9.145, 9.853], [2.88, 1.663, 9.853], [4.32, 4.157, 9.853], [5.76, 6.651, 9.853], [10.08, 9.145, 9.853], [5.76, 1.663, 9.853], [7.2, 4.157, 9.853], [8.64, 6.651, 9.853], [12.96, 9.145, 9.853], [8.64, 1.663, 9.853], [10.08, 4.157, 9.853], [11.52, 6.651, 9.853], [15.84, 9.145, 9.853], [11.52, 1.663, 9.853], [12.96, 4.157, 9.853], [14.4, 6.651, 9.853], [5.758, 8.315, 7.694], [1.438, 0.833, 7.694], [2.878, 3.327, 7.694], [4.318, 5.821, 7.694], [8.638, 8.315, 7.694], [4.318, 0.833, 7.694], [5.758, 3.327, 7.694], [7.198, 5.821, 7.694], [11.518, 8.315, 7.694], [7.198, 0.833, 7.694], [8.638, 3.327, 7.694], [10.078, 5.821, 7.694], [14.398, 8.315, 7.694], [10.078, 0.833, 7.694], [11.518, 3.327, 7.694], [12.958, 5.821, 7.694], [11.518, 0.002, 6.545], [12.958, 2.496, 6.545], [14.398, 4.99, 6.545], [15.838, 7.484, 6.545], [2.878, 0.002, 6.545], [4.318, 2.496, 6.545], [5.758, 4.99, 6.545], [7.198, 7.484, 6.545], [5.758, 0.002, 6.545], [7.198, 2.496, 6.545], [8.638, 4.99, 6.545], [10.078, 7.484, 6.545], [8.638, 0.002, 6.545], [10.078, 2.496, 6.545], [11.518, 4.99, 6.545], [12.958, 7.484, 6.545], [7.198, 9.148, 5.5], [2.878, 1.665, 5.5], [4.318, 4.159, 5.5], [5.758, 6.653, 5.5], [10.078, 9.148, 5.5], [5.758, 1.665, 5.5], [7.198, 4.159, 5.5], [8.638, 6.653, 5.5], [12.958, 9.148, 5.5], [8.638, 1.665, 5.5], [10.078, 4.159, 5.5], [11.518, 6.653, 5.5], [15.838, 9.148, 5.5], [11.518, 1.665, 5.5], [12.958, 4.159, 5.5], [14.398, 6.653, 5.5], [10.518, 4.482, 18.905], [14.546, 6.053, 18.925], [15.556, 10.286, 19.216], [18.757, 7.442, 18.945], [19.714, 11.763, 18.881], [22.816, 8.796, 19.234], [17.924, 3.243, 19.201], [17.267, 12.154, 20.887], [15.45, 3.761, 20.89], [16.292, 7.803, 20.805], [19.67, 5.127, 20.826], [20.302, 9.387, 20.832], [12.079, 6.386, 20.891], [24.521, 10.766, 20.789], [8.892, 2.692, 23.415], [13.006, 4.117, 23.415], [13.829, 8.393, 23.415], [17.12, 5.542, 23.415], [17.943, 9.818, 23.415], [21.234, 6.968, 23.415], [22.057, 11.243, 23.415], [10.537, 4.592, 25.028], [14.652, 6.018, 25.028], [15.474, 10.293, 25.028], [18.766, 7.443, 25.028], [19.589, 11.718, 25.028], [22.88, 8.868, 25.028], [17.943, 3.167, 25.028], [17.12, 12.193, 27.426], [15.474, 3.642, 27.426], [16.297, 7.918, 27.426], [19.589, 5.067, 27.426], [20.412, 9.343, 27.426], [12.183, 6.493, 27.426], [24.526, 10.768, 27.426], [8.892, 2.692, 29.039], [13.006, 4.117, 29.039], [13.829, 8.393, 29.039], [17.12, 5.542, 29.039], [17.943, 9.818, 29.039], [21.234, 6.968, 29.039], [22.057, 11.243, 29.039]]}, "work_of_adhesion_is_capped": "The calculated work to part is larger than the metal's own work of cohesion, so the work of adhesion is the latter. The work to part is the interface's, and a margin of under about 0.1 J/m² doesn't settle which would break first.", "notes_on_the_results": {"warnings": ["To fit the cell, the film's area is reduced by over 5%. The metal's surface energy is that strained film's. The comparison with measurements used unstrained ones, so it doesn't test this one.", "The work to part, the contact angle and any cap on the work of adhesion are the strained film's too. A thick film or a drop would shed the strain, and its values would need a less strained cell."]}, "run_times": ["search of a film's placings with PET-MAD (170 atoms): 68 s on 16 vCPUs (AMD EPYC).", "r²SCAN+rVV10 relaxation of a slab, 5 runs (42 to 170 atoms): 41 to 624 s each on 16 vCPUs (AMD EPYC, Intel Xeon).", "r²SCAN+rVV10 relaxation of a metal's crystal and slab, 2 runs (2 atoms): 14 to 29 s each on 16 vCPUs (AMD EPYC)."]}